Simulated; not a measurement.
{"formula": "Ba5P2OS", "space_group": "Cmc2_1", "property": "piezoelectric response", "method": {"name": "r²SCAN+rVV10, from the Berry phases and stresses of strained cells, the Born charges and the vibrations at Γ, at 0 K, with the response to a field in r²SCAN", "program": "dft", "known_error": "In our tests of r²SCAN on three crystals like wurtzite, d₃₃ was 2 to 20% from the measured one, and a soft crystal's coefficients, or those whose electrons' and atoms' parts largely cancel, can be much further off."}, "notes": ["The coefficients are the independent ones of one domain, in Voigt's notation, with x along a and y in the plane of a and b. e is for a held strain, and d for a free crystal. Both change sign in the inverted crystal."], "caution": "Some of these results are doubtful; see the notes after them.", "values": {"largest_longitudinal_e_C_per_m2": 0.66, "largest_longitudinal_d_pC_per_N": null, "largest_shear_d_pC_per_N": null, "size_of_hydrostatic_d_pC_per_N": null, "largest_longitudinal_g_mV_m_per_N": null, "largest_thickness_coupling_k2_percent": null, "largest_shear_thickness_coupling_k2_percent": null, "largest_clamped_film_e31f_C_per_m2": 1.32, "largest_harvesting_figure_GPa": null, "e_C_per_m2": {"e15": 0.17, "e24": 0.25, "e31": -0.78, "e32": 0.83, "e33": -0.66}, "d_pC_per_N": null, "elastic_constants_GPa": {"C11": 76.3, "C12": 31.5, "C13": 27.8, "C22": 46.0, "C23": 28.7, "C33": 38.0, "C44": 13.4, "C55": 31.8, "C66": 24.0}}, "structure": {"cell": {"a": 4.618, "b": 18.741, "c": 12.985}, "sites": [["Ba", "4a", 0, 0.0063, 0], ["Ba", "4a", 0, 0.1347, 0.2245], ["Ba", "4a", 0, 0.1723, 0.5819], ["Ba", "4a", 0, 0.2116, 0.9023], ["Ba", "4a", 0, 0.4626, 0.2554], ["P", "4a", 0, 0.3711, 0.5361], ["P", "4a", 0, 0.3881, 0.9124], ["O", "4a", 0, 0.041, 0.6771], ["S", "4a", 0, 0.2964, 0.2358]], "relaxed_in": "r²SCAN+rVV10", "starting_structure": "a calculated one from the Alexandria database"}, "ground_state": {"method": "r²SCAN+rVV10", "program": "dft", "energy_above_hull_meV_per_atom": 49, "magnetic_order": "none"}, "notes_on_the_results": {"notes": ["Strain coefficients, for a free crystal, as calculated but too unsure to count: d₁₅ = 5.4, d₂₄ = 18.4, d₃₁ = −16.9, d₃₂ = 61.9 and d₃₃ = −51.8 pC/N.", "The longitudinal e is largest in size along c, at −0.66 C/m². Of that, −0.05 comes from the electrons with the atoms held, and −0.61 from the atoms' shifts, to which the vibration at 24 cm⁻¹ (89% Ba, by kinetic energy) gives −0.71.", "The coupling k² of a plate's longitudinal thickness vibration is too unsure to count as a result, since a strain or a vibration is so soft that a small error in its stiffness would change it by more than a quarter. A shear thickness vibration's k² is too unsure to count as a result, since a small error in the forces would change it by more than a quarter.", "In a film that its substrate holds in the plane, the transverse coefficient e₃₁,f, which is the charge on its faces for a stretch in the plane, is up to 1.32 C/m² in size, with the film's normal along c. With that normal, e₃₁,f is +1.32 C/m² for a stretch along (x, y, z) = (0.00, 1.00, 0.00), against −0.30 for one across that. Of the +1.32, 0.00 comes from the electrons with the atoms held, and +1.32 from the atoms' shifts. Its square over the permittivity is too unsure to count as a result, since a small error in the forces would change that by more than a quarter.", "The strain coefficients d are too unsure to count one by one, since together they would change by more than a quarter with C₁₁, C₂₂, … C₆₆ each 1 GPa stiffer and the vibrations stiffer by their likely error. Most of that change comes from the vibrations, the lowest of which is at 24 cm⁻¹. So stiffened, the largest longitudinal d would be 29.3 pC/N, a plate's largest voltage coefficient g would be 108 mV m/N and the largest shear coefficient would be 57.7 pC/N. The hydrostatic coefficient is too unsure to count as a result, since a small error in the forces would change it by more than a quarter. The least principal strain coefficient for a field along the polar axis is too unsure to count as a result, since a small error in the forces would change it by more than a quarter.", "Those oversensitive figures came out as follows: the longitudinal k² 4.6%, the shear k² 19.3%, e₃₁,f²/ε 7.1 GPa, the largest longitudinal d 51.8 pC/N, a plate's largest g 155.5 mV m/N, the largest shear coefficient 91.2 pC/N, the hydrostatic coefficient 6.7 pC/N and the least principal strain coefficient −51.8 pC/N.", "The remaining notes are on the crystal's structure and ground state.", "At its size, the gap in r²SCAN+rVV10 is typically 20 to 40% too narrow, by our tests, and can be under half the real one."]}, "run_times": {"this_property": ["r²SCAN+rVV10 finite-difference Γ-point phonons with their ground state, 2 runs (18 atoms): 8.4 min (180 k-points) and 10 min (81 k-points) on 16 vCPUs.", "r²SCAN DFPT permittivity and Born charges with their ground state (18 atoms, 81 k-points, 192-point k-mesh for the density and further k-points of its own for the field's response): 5.9 min on 16 vCPUs (Intel Xeon).", "r²SCAN+rVV10 single point with Berry-phase polarisation, 7 runs (18 atoms, 400 k-points): 50 s to 1.8 min each on 16 vCPUs (Intel Xeon), summing to 9.5 min.", "Together these used 9.0 vCPU-hours."]}}